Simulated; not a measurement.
{"material": "Ti₂Pd₃ on GaAs(110)", "family": "metallic compounds on III–V and II–VI semiconductors", "design": {"semiconductor": "GaAs", "face": "(110)", "contact": "Ti2Pd3"}, "name": "Ti₂Pd₃ on GaAs(110)", "semiconductor": "GaAs", "semiconductor_face": "(110)", "contact": "Ti2Pd3", "contact_structure": "relaxed from COD 1522188", "contact_space_group": "Cmcm", "spin": "none, so any magnetic order is left out", "terminating_element": null, "segregated_element": null, "method": "Periodic cells of alternating semiconductor and contact, each with two interfaces and its own orientation of the contact, which takes the strain. The learned potential PET-MAD chose each cell's endings and arrangement. Our DFT code then relaxed all but the semiconductor's middle in r²SCAN (PAW, 480 eV). A barrier joins r²SCAN's Fermi level to the bulk's HSE06 band edges through the electrostatic potential in that middle, with spin–orbit coupling in the valence edge. It and the interface energy are means of the cell's two interfaces. The interface energy is against the bulk semiconductor and the strained contact, whose strain energy is the learned potential's, at the chemical potentials given, which are in the middle of any range that is left free, and against the pure element for any added atoms. That with no reservoir has each cell at the potentials that favour it least, of those that the two crystals allow. A relaxation has settled once its forces are under 0.12 eV/Å and the next step promises under 0.03 eV, or once they are under 0.35 eV/Å and two steps have gained under 0.03 eV.", "check_against_measurements": {"summary": "This method failed its comparison with measurements on such contacts. Against 47 published barriers of cleanly laid contacts on III–V crystals, nearly all pure metals and two on an antimony-covered face, it was 0.30 eV off (root mean square), and 0.19 eV too low on average. The difference between two contacts on one crystal was 0.22 eV off, which is worse than the 0.17 eV of predicting none, though the difference between two semiconductors under one metal did beat that. These compounds, the ordered alloys and interface energies are unchecked. So these values are this method's, and aren't known to be a real contact's.", "properties": {}}, "notes": ["with one cell, the barrier is that of the arrangement found, and another search could give a different one", "arsenic's chemical potential is against its layers as r²SCAN relaxed them, which lie much further apart than in grey arsenic", "every interface is clean and at 0 K; the search lets the outer 3 to 4 Å of each crystal mix, which for a reactive metal can take up most or all of the contact, as that may be only 11 Å thick", "the search is short and can miss the lowest arrangement, and the barriers have no image lowering or band bending", "the k-mesh is shifted to leave out the zone's centre, so states at a band's very edge aren't sampled; a negative barrier means that the Fermi level lies in the band, and its size is rough", "VASP supplied the band edges' small steps from the k-mesh to the true extrema, and the spin–orbit shift"], "electron_barrier_eV": 0.5, "hole_barrier_eV": 0.72, "hse06_band_gap_eV": 1.23, "interface_energy_J_per_m2": 0.35, "interface_energy_with_no_reservoir_J_per_m2": 0.72, "values_are": "means over the cells", "cells_without_a_result": 0, "barrier_standard_error_eV": 0.14, "barrier_standard_error_is": "from the 0.14 eV by which such a contact's cells usually scatter", "chemical_potentials_against_the_elements_eV": {"Ga": -0.45, "As": -0.45, "Ti": -0.79, "Pd": -0.52}, "cells": [{"contact_face": "(100)", "contact_strains_percent": [6.6, -1.1], "area_angstrom2": 113.7, "formula": "As70Ga70Pd70Ti40", "electron_barrier_eV": 0.5, "hole_barrier_eV": 0.72, "interface_energy_J_per_m2": 0.35, "k_mesh": [4, 2, 1], "largest_force_eV_per_angstrom": 0.051, "relaxation_settled": true, "thickest_mixed_layer_angstrom": 0.0, "contact_atoms": 110, "contact_atoms_over_3.6_angstrom_from_the_semiconductors": 70, "structure_from_the_learned_potential": {"lattice_angstrom": [[4.01, 5.671, 0.0], [-12.029, 11.341, 0.0], [2.089, -2.777, 43.119]], "species": ["Pd", "Pd", "Pd", "Pd", "Pd", "Pd", "Pd", "Pd", "Pd", "Pd", "Ti", "Ti", "Ti", "Ti", "Ti", "Ti", "Ti", "Ti", "Ti", "Ti", "Pd", "Pd", "Pd", "Pd", "Pd", "Pd", "Pd", "Pd", "Pd", "Pd", "As", "As", "Ga", "As", "As", "Ga", "As", "Ga", "Ga", "Ga", "Ga", "Ga", "Ga", "As", "Ga", "Ga", "As", "As", "As", "As", "As", "As", "As", "As", "As", "Ga", "Ga", "Ga", "Ga", "Ga", "Ga", "Ga", "Ga", "Ga", "Ga", "As", "As", "As", "As", "As", "Ga", "As", "Ga", "As", "Ga", "As", "Ga", "As", "Ga", "As", "Ga", "As", "Ga", "As", "Ga", "As", "Ga", "As", "Ga", "As", "Ga", "As", "Ga", "As", "Ga", "As", "Ga", "As", "Ga", "As", "Ga", "As", "Ga", "As", "Ga", "As", "Ga", "As", "Ga", "As", "Ga", "As", "Ga", "As", "Ga", "As", "Ga", "As", "Ga", "As", "Ga", "As", "Ga", "As", "Ga", "As", "Ga", "As", "Ga", "As", "Ga", "As", "Ga", "As", "Ga", "As", "Ga", "As", "Ga", "As", "As", "As", "As", "As", "As", "Ga", "Ga", "Ga", "Ga", "Ga", "Ga", "Ga", "Ga", "Ga", "Ga", "As", "As", "As", "As", "As", "As", "As", "Ga", "Ga", "As", "Ga", "As", "Ga", "Ga", "As", "Pd", "Pd", "Pd", "Pd", "Pd", "Pd", "Pd", "Pd", "Pd", "Pd", "Ti", "Ti", "Ti", "Ti", "Ti", "Ti", "Ti", "Ti", "Ti", "Ti", "Pd", "Pd", "Pd", "Pd", "Pd", "Pd", "Pd", "Pd", "Pd", "Pd", "Pd", "Pd", "Pd", "Pd", "Pd", "Pd", "Pd", "Pd", "Pd", "Pd", "Ti", "Ti", "Ti", "Ti", "Ti", "Ti", "Ti", "Ti", "Ti", "Ti", "Pd", "Pd", "Pd", "Pd", "Pd", "Pd", "Pd", "Pd", "Pd", "Pd", "Ti", "Ti", "Ti", "Ti", "Ti", "Ti", "Ti", "Ti", "Ti", "Ti", "Pd", "Pd", "Pd", "Pd", "Pd", "Pd", "Pd", "Pd", "Pd", "Pd"], "cartesian_positions_angstrom": [[-7.721, 7.966, -18.381], [-6.119, 10.711, -18.372], [-2.124, 4.606, -18.306], [-5.301, 6.188, -18.315], [-2.91, 9.055, -18.299], [-6.906, 15.303, -18.256], [-8.603, 12.566, -18.246], [-0.575, 7.348, -18.252], [2.826, 5.712, -18.214], [0.505, 2.751, -18.223], [0.175, 5.191, -17.154], [-6.148, 13.01, -17.188], [-3.673, 11.252, -17.193], [-8.389, 10.212, -17.149], [-1.801, 2.298, -17.066], [-5.465, 8.456, -17.105], [-0.658, 9.688, -17.054], [-9.118, 14.754, -16.809], [-2.768, 6.776, -16.842], [-10.997, 11.917, -16.655], [-6.39, 15.022, -15.589], [-2.178, 4.465, -15.586], [-7.857, 8.03, -15.61], [-5.762, 6.047, -15.581], [0.357, 3.219, -15.524], [-3.362, 9.217, -15.576], [-6.05, 10.525, -15.59], [2.133, 5.636, -15.513], [-8.082, 12.553, -15.526], [0.098, 7.71, -15.489], [-5.528, 8.235, -14.45], [-1.643, 2.134, -14.32], [-4.387, 4.43, -14.355], [-2.111, 7.091, -14.303], [-10.174, 13.017, -14.286], [-8.38, 10.348, -14.358], [-5.955, 12.913, -14.185], [-0.082, 5.387, -14.224], [-7.788, 16.577, -14.211], [-3.861, 11.303, -14.191], [-10.056, 14.201, -12.075], [-2.073, 8.366, -12.053], [-5.916, 8.718, -12.017], [-7.99, 15.53, -12.015], [-1.935, 2.902, -11.958], [-6.017, 14.063, -11.94], [-3.88, 10.073, -12.003], [-4.065, 4.105, -11.972], [0.032, 4.362, -11.977], [-8.071, 9.874, -11.984], [-5.971, 7.157, -10.085], [-10.046, 12.763, -10.07], [2.042, 7.081, -10.022], [-2.05, 7.026, -10.022], [-6.021, 12.68, -9.966], [-4.057, 5.639, -10.026], [-8.009, 16.984, -10.022], [-8.063, 11.338, -10.006], [0.014, 5.713, -9.973], [-3.942, 11.391, -9.974], [-2.016, 8.487, -8.026], [-10.026, 14.167, -8.031], [-1.992, 2.842, -8.018], [-5.994, 8.523, -8.027], [-6.023, 14.169, -8.008], [-4.023, 4.23, -8.025], [-8.021, 15.583, -8.018], [-8.028, 9.908, -8.02], [0.01, 4.257, -8.01], [-3.985, 9.936, -8.012], [-8.019, 11.341, -6.015], [-6.015, 12.759, -6.015], [-4.01, 5.671, -6.015], [-2.005, 7.088, -6.015], [-4.01, 11.341, -6.015], [-6.015, 7.088, -6.015], [0.0, 0.0, -6.015], [-10.024, 12.759, -6.015], [0.0, 5.671, -6.015], [2.005, 7.088, -6.015], [-6.015, 14.176, -4.01], [-8.019, 9.924, -4.01], [-2.005, 8.506, -4.01], [-4.01, 4.253, -4.01], [-6.015, 8.506, -4.01], [-4.01, 9.924, -4.01], [2.005, 2.835, -4.01], [-8.019, 15.594, -4.01], [-2.005, 2.835, -4.01], [0.0, 4.253, -4.01], [-8.019, 11.341, -2.005], [-6.015, 12.759, -2.005], [-4.01, 5.671, -2.005], [-2.005, 7.088, -2.005], [-4.01, 11.341, -2.005], [-6.015, 7.088, -2.005], [4.01, 5.671, -2.005], [-10.024, 12.759, -2.005], [0.0, 5.671, -2.005], [2.005, 7.088, -2.005], [-6.015, 14.176, 0.0], [-8.019, 9.924, 0.0], [-2.005, 8.506, 0.0], [-4.01, 4.253, 0.0], [-6.015, 8.506, 0.0], [-4.01, 9.924, 0.0], [2.005, 2.835, 0.0], [-8.019, 15.594, 0.0], [-2.005, 2.835, 0.0], [0.0, 4.253, 0.0], [-8.019, 11.341, 2.005], [-6.015, 12.759, 2.005], [-4.01, 5.671, 2.005], [-2.005, 7.088, 2.005], [-4.01, 11.341, 2.005], [-6.015, 7.088, 2.005], [0.0, 0.0, 2.005], [-10.024, 12.759, 2.005], [0.0, 5.671, 2.005], [2.005, 7.088, 2.005], [-6.015, 14.176, 4.01], [-8.019, 9.924, 4.01], [-2.005, 8.506, 4.01], [-4.01, 4.253, 4.01], [-6.015, 8.506, 4.01], [-4.01, 9.924, 4.01], [2.005, 2.835, 4.01], [-8.019, 15.594, 4.01], [-2.005, 2.835, 4.01], [0.0, 4.253, 4.01], [-8.019, 11.341, 6.015], [-6.015, 12.759, 6.015], [-4.01, 5.671, 6.015], [-2.005, 7.088, 6.015], [-4.01, 11.341, 6.015], [-6.015, 7.088, 6.015], [0.0, 0.0, 6.015], [-10.024, 12.759, 6.015], [0.0, 5.671, 6.015], [2.005, 7.088, 6.015], [-4.01, 9.846, 7.96], [-0.043, 4.183, 7.994], [-7.998, 15.599, 8.028], [-8.052, 9.944, 8.054], [-3.977, 4.312, 8.099], [-10.015, 14.216, 7.97], [-1.937, 8.536, 7.991], [-6.069, 8.534, 7.995], [-6.021, 14.174, 8.007], [-2.053, 2.807, 8.029], [-4.026, 11.286, 9.881], [-7.953, 17.09, 9.965], [-0.059, 5.492, 10.028], [-3.945, 5.885, 10.027], [-8.065, 11.378, 10.06], [1.941, 6.931, 9.973], [-6.073, 7.075, 9.965], [-9.999, 12.882, 9.982], [-1.87, 7.182, 10.012], [-6.013, 12.724, 9.993], [-4.178, 10.222, 12.144], [-0.143, 4.175, 12.251], [-5.815, 13.762, 12.201], [-10.085, 13.926, 12.225], [-8.229, 10.193, 12.266], [-1.625, 8.241, 12.256], [-7.666, 16.361, 12.348], [1.653, 7.277, 12.354], [-6.232, 7.431, 12.382], [-3.854, 5.636, 12.505], [-2.079, 10.543, 13.5], [2.074, 4.899, 13.526], [-6.172, 9.728, 13.536], [-7.885, 14.19, 13.534], [-9.66, 11.767, 13.546], [-3.834, 8.098, 13.562], [0.457, 9.053, 13.591], [-0.501, 6.372, 13.602], [-0.179, 1.664, 13.623], [-4.406, 12.235, 13.605], [-8.971, 9.152, 14.684], [-0.693, 3.986, 14.886], [-7.084, 11.975, 14.837], [-3.312, 5.76, 14.995], [-7.796, 16.514, 15.089], [-6.318, 7.384, 15.085], [-1.52, 8.44, 15.139], [1.5, 6.96, 15.161], [-9.811, 13.75, 15.187], [-4.173, 10.23, 15.218], [-7.17, 14.273, 16.235], [-6.61, 9.736, 16.236], [-9.491, 11.322, 16.252], [-1.584, 10.857, 16.283], [1.517, 4.585, 16.309], [-4.852, 12.566, 16.259], [-3.201, 3.476, 16.313], [-0.856, 6.245, 16.307], [-4.058, 7.91, 16.326], [-0.019, 1.808, 16.355], [-8.87, 9.162, 17.824], [-9.595, 13.714, 17.804], [1.57, 6.912, 17.836], [-3.208, 5.778, 17.823], [-4.066, 10.314, 17.794], [-6.467, 7.378, 17.779], [-7.192, 11.96, 17.783], [-8.044, 16.439, 17.79], [-0.842, 3.953, 17.83], [-1.629, 8.506, 17.791], [-4.763, 12.512, 19.034], [-9.535, 11.388, 19.026], [1.67, 4.566, 19.064], [-3.159, 3.442, 19.063], [-3.969, 7.965, 19.046], [-6.533, 9.718, 19.01], [-7.289, 14.264, 19.037], [-0.076, 1.768, 19.068], [-0.882, 6.301, 19.041], [-1.701, 10.851, 19.016], [-6.516, 7.345, 20.537], [-7.302, 11.852, 20.56], [-8.098, 16.388, 20.58], [-0.878, 3.907, 20.573], [-1.708, 8.445, 20.536], [-8.773, 9.251, 20.572], [-9.538, 13.76, 20.58], [1.693, 6.951, 20.582], [-3.132, 5.81, 20.554], [-3.938, 10.374, 20.546], [-6.51, 9.736, 22.088], [-7.272, 14.274, 22.106], [-0.071, 1.766, 22.096], [-0.868, 6.289, 22.064], [-1.69, 10.848, 22.027], [-4.75, 12.52, 22.078], [-9.523, 11.385, 22.124], [1.679, 4.555, 22.104], [-3.149, 3.418, 22.074], [-3.963, 7.965, 22.032], [-6.442, 7.406, 23.294], [-7.181, 11.979, 23.336], [-8.028, 16.44, 23.376], [-0.845, 3.971, 23.323], [-1.616, 8.493, 23.276], [-8.812, 9.156, 23.327], [-9.577, 13.71, 23.358], [1.603, 6.879, 23.329], [-3.199, 5.762, 23.284], [-4.058, 10.316, 23.292]]}, "structure_relaxed_in_r2scan": {"lattice_angstrom": [[4.01, 5.671, 0.0], [-12.029, 11.341, 0.0], [2.049, -2.802, 43.063]], "species": ["Pd", "Pd", "Pd", "Pd", "Pd", "Pd", "Pd", "Pd", "Pd", "Pd", "Ti", "Ti", "Ti", "Ti", "Ti", "Ti", "Ti", "Ti", "Ti", "Ti", "Pd", "Pd", "Pd", "Pd", "Pd", "Pd", "Pd", "Pd", "Pd", "Pd", "As", "As", "Ga", "As", "As", "Ga", "As", "Ga", "Ga", "Ga", "Ga", "Ga", "Ga", "As", "Ga", "Ga", "As", "As", "As", "As", "As", "As", "As", "As", "As", "Ga", "Ga", "Ga", "Ga", "Ga", "Ga", "Ga", "Ga", "Ga", "Ga", "As", "As", "As", "As", "As", "Ga", "As", "Ga", "As", "Ga", "As", "Ga", "As", "Ga", "As", "Ga", "As", "Ga", "As", "Ga", "As", "Ga", "As", "Ga", "As", "Ga", "As", "Ga", "As", "Ga", "As", "Ga", "As", "Ga", "As", "Ga", "As", "Ga", "As", "Ga", "As", "Ga", "As", "Ga", "As", "Ga", "As", "Ga", "As", "Ga", "As", "Ga", "As", "Ga", "As", "Ga", "As", "Ga", "As", "Ga", "As", "Ga", "As", "Ga", "As", "Ga", "As", "Ga", "As", "Ga", "As", "Ga", "As", "Ga", "As", "As", "As", "As", "As", "As", "Ga", "Ga", "Ga", "Ga", "Ga", "Ga", "Ga", "Ga", "Ga", "Ga", "As", "As", "As", "As", "As", "As", "As", "Ga", "Ga", "As", "Ga", "As", "Ga", "Ga", "As", "Pd", "Pd", "Pd", "Pd", "Pd", "Pd", "Pd", "Pd", "Pd", "Pd", "Ti", "Ti", "Ti", "Ti", "Ti", "Ti", "Ti", "Ti", "Ti", "Ti", "Pd", "Pd", "Pd", "Pd", "Pd", "Pd", "Pd", "Pd", "Pd", "Pd", "Pd", "Pd", "Pd", "Pd", "Pd", "Pd", "Pd", "Pd", "Pd", "Pd", "Ti", "Ti", "Ti", "Ti", "Ti", "Ti", "Ti", "Ti", "Ti", "Ti", "Pd", "Pd", "Pd", "Pd", "Pd", "Pd", "Pd", "Pd", "Pd", "Pd", "Ti", "Ti", "Ti", "Ti", "Ti", "Ti", "Ti", "Ti", "Ti", "Ti", "Pd", "Pd", "Pd", "Pd", "Pd", "Pd", "Pd", "Pd", "Pd", "Pd"], "cartesian_positions_angstrom": [[-7.608, 8.011, -18.292], [-6.107, 10.709, -18.328], [-2.033, 4.618, -18.335], [-5.27, 6.264, -18.302], [-2.864, 9.078, -18.309], [-6.894, 15.325, -18.261], [-8.559, 12.536, -18.252], [-0.538, 7.368, -18.293], [2.833, 5.729, -18.219], [0.445, 2.79, -18.258], [0.209, 5.217, -17.167], [-6.159, 13.034, -17.195], [-3.578, 11.241, -17.137], [-8.379, 10.202, -17.099], [-1.838, 2.279, -17.088], [-5.333, 8.569, -16.964], [-0.529, 9.766, -17.133], [-9.146, 14.757, -16.834], [-2.729, 6.789, -16.865], [-10.993, 11.95, -16.657], [-6.446, 15.045, -15.594], [-2.19, 4.431, -15.599], [-8.067, 7.75, -15.518], [-5.627, 6.181, -15.57], [0.329, 3.211, -15.556], [-2.548, 9.159, -15.585], [-5.906, 10.908, -15.571], [2.145, 5.648, -15.525], [-8.207, 12.565, -15.538], [-0.001, 7.682, -15.529], [-5.795, 8.414, -14.478], [-1.722, 2.185, -14.362], [-4.384, 4.422, -14.376], [-2.136, 6.946, -14.217], [-10.256, 13.026, -14.255], [-8.257, 10.266, -14.399], [-6.16, 13.005, -14.163], [-0.058, 5.368, -14.217], [-7.81, 16.614, -14.171], [-3.696, 11.048, -14.276], [-10.082, 14.189, -12.05], [-2.088, 8.307, -12.045], [-5.972, 8.723, -12.027], [-8.027, 15.55, -11.98], [-1.963, 2.91, -11.984], [-6.039, 14.089, -11.907], [-3.895, 10.025, -12.01], [-4.1, 4.089, -11.979], [0.014, 4.355, -11.958], [-8.108, 9.899, -11.972], [-5.981, 7.158, -10.091], [-10.062, 12.77, -10.034], [2.02, 7.098, -10.026], [-2.062, 7.005, -9.992], [-6.034, 12.681, -9.955], [-4.079, 5.621, -10.039], [-8.033, 17.0, -10.004], [-8.084, 11.35, -10.002], [0.007, 5.706, -9.963], [-3.948, 11.392, -9.998], [-2.03, 8.483, -8.025], [-10.036, 14.174, -8.019], [-2.005, 2.843, -8.022], [-6.0, 8.519, -8.036], [-6.025, 14.17, -8.006], [-4.037, 4.231, -8.02], [-8.025, 15.587, -8.009], [-8.03, 9.913, -8.019], [0.004, 4.259, -7.998], [-3.992, 9.943, -8.02], [-8.019, 11.341, -6.015], [-6.015, 12.759, -6.015], [-4.01, 5.671, -6.015], [-2.005, 7.088, -6.015], [-4.01, 11.341, -6.015], [-6.015, 7.088, -6.015], [0.0, 0.0, -6.015], [-10.024, 12.759, -6.015], [0.0, 5.671, -6.015], [2.005, 7.088, -6.015], [-6.015, 14.176, -4.01], [-8.019, 9.924, -4.01], [-2.005, 8.506, -4.01], [-4.01, 4.253, -4.01], [-6.015, 8.506, -4.01], [-4.01, 9.924, -4.01], [2.005, 2.835, -4.01], [-8.019, 15.594, -4.01], [-2.005, 2.835, -4.01], [0.0, 4.253, -4.01], [-8.019, 11.341, -2.005], [-6.015, 12.759, -2.005], [-4.01, 5.671, -2.005], [-2.005, 7.088, -2.005], [-4.01, 11.341, -2.005], [-6.015, 7.088, -2.005], [4.01, 5.671, -2.005], [-10.024, 12.759, -2.005], [0.0, 5.671, -2.005], [2.005, 7.088, -2.005], [-6.015, 14.176, 0.0], [-8.019, 9.924, 0.0], [-2.005, 8.506, 0.0], [-4.01, 4.253, 0.0], [-6.015, 8.506, 0.0], [-4.01, 9.924, 0.0], [2.005, 2.835, 0.0], [-8.019, 15.594, 0.0], [-2.005, 2.835, 0.0], [0.0, 4.253, 0.0], [-8.019, 11.341, 2.005], [-6.015, 12.759, 2.005], [-4.01, 5.671, 2.005], [-2.005, 7.088, 2.005], [-4.01, 11.341, 2.005], [-6.015, 7.088, 2.005], [0.0, 0.0, 2.005], [-10.024, 12.759, 2.005], [0.0, 5.671, 2.005], [2.005, 7.088, 2.005], [-6.015, 14.176, 4.01], [-8.019, 9.924, 4.01], [-2.005, 8.506, 4.01], [-4.01, 4.253, 4.01], [-6.015, 8.506, 4.01], [-4.01, 9.924, 4.01], [2.005, 2.835, 4.01], [-8.019, 15.594, 4.01], [-2.005, 2.835, 4.01], [0.0, 4.253, 4.01], [-8.019, 11.341, 6.015], [-6.015, 12.759, 6.015], [-4.01, 5.671, 6.015], [-2.005, 7.088, 6.015], [-4.01, 11.341, 6.015], [-6.015, 7.088, 6.015], [0.0, 0.0, 6.015], [-10.024, 12.759, 6.015], [0.0, 5.671, 6.015], [2.005, 7.088, 6.015], [-4.013, 9.851, 7.96], [-0.039, 4.191, 7.987], [-7.998, 15.613, 8.029], [-8.044, 9.944, 8.035], [-3.973, 4.318, 8.082], [-10.009, 14.218, 7.969], [-1.936, 8.541, 7.997], [-6.067, 8.524, 8.003], [-6.02, 14.178, 8.006], [-2.053, 2.804, 8.038], [-4.022, 11.268, 9.907], [-7.96, 17.101, 9.989], [-0.057, 5.481, 10.048], [-3.954, 5.885, 10.023], [-8.061, 11.365, 10.052], [1.935, 6.944, 9.983], [-6.086, 7.072, 9.97], [-9.994, 12.875, 9.968], [-1.874, 7.186, 10.019], [-6.009, 12.729, 9.98], [-4.166, 10.206, 12.168], [-0.098, 4.131, 12.229], [-5.787, 13.798, 12.171], [-10.044, 13.896, 12.225], [-8.238, 10.207, 12.261], [-1.657, 8.201, 12.292], [-7.709, 16.393, 12.374], [1.67, 7.291, 12.381], [-6.212, 7.429, 12.402], [-3.821, 5.611, 12.484], [-2.058, 10.568, 13.509], [2.033, 4.874, 13.543], [-6.194, 9.735, 13.547], [-7.848, 14.186, 13.539], [-9.664, 11.746, 13.57], [-3.868, 8.116, 13.579], [0.424, 9.05, 13.581], [-0.483, 6.34, 13.592], [-0.151, 1.632, 13.611], [-4.424, 12.239, 13.606], [-8.97, 9.143, 14.668], [-0.697, 3.98, 14.886], [-7.111, 11.951, 14.848], [-3.291, 5.771, 14.961], [-7.82, 16.491, 15.102], [-6.354, 7.392, 15.102], [-1.542, 8.434, 15.142], [1.517, 6.965, 15.146], [-9.782, 13.757, 15.183], [-4.142, 10.228, 15.205], [-7.168, 14.266, 16.233], [-6.54, 9.727, 16.26], [-9.544, 11.33, 16.273], [-1.558, 10.877, 16.287], [1.502, 4.569, 16.308], [-4.861, 12.524, 16.273], [-3.23, 3.466, 16.311], [-0.824, 6.276, 16.315], [-4.079, 7.903, 16.336], [0.009, 1.816, 16.349], [-8.849, 9.157, 17.812], [-9.573, 13.71, 17.794], [1.601, 6.907, 17.808], [-3.178, 5.774, 17.812], [-4.041, 10.294, 17.802], [-6.486, 7.38, 17.786], [-7.211, 11.943, 17.789], [-8.048, 16.452, 17.779], [-0.869, 3.962, 17.805], [-1.648, 8.518, 17.795], [-4.758, 12.498, 19.025], [-9.531, 11.374, 19.012], [1.676, 4.57, 19.028], [-3.148, 3.432, 19.028], [-3.966, 7.951, 19.038], [-6.531, 9.723, 19.007], [-7.295, 14.271, 19.016], [-0.074, 1.783, 19.034], [-0.892, 6.313, 19.023], [-1.706, 10.854, 19.014], [-6.507, 7.324, 20.534], [-7.308, 11.872, 20.539], [-8.113, 16.392, 20.539], [-0.887, 3.925, 20.536], [-1.719, 8.451, 20.533], [-8.748, 9.229, 20.542], [-9.552, 13.772, 20.542], [1.701, 6.963, 20.538], [-3.137, 5.811, 20.534], [-3.928, 10.366, 20.535], [-6.518, 9.728, 22.064], [-7.284, 14.273, 22.064], [-0.067, 1.78, 22.043], [-0.882, 6.311, 22.044], [-1.696, 10.855, 22.047], [-4.746, 12.501, 22.055], [-9.522, 11.374, 22.073], [1.684, 4.566, 22.052], [-3.139, 3.428, 22.047], [-3.953, 7.952, 22.033], [-6.468, 7.387, 23.282], [-7.201, 11.946, 23.29], [-8.039, 16.451, 23.3], [-0.858, 3.961, 23.266], [-1.632, 8.518, 23.27], [-8.826, 9.159, 23.271], [-9.559, 13.71, 23.289], [1.612, 6.902, 23.269], [-3.169, 5.771, 23.256], [-4.026, 10.296, 23.267]]}}], "notes_on_the_results": {"notes": ["the search could add or remove atoms at the chemical potentials given, as if from a reservoir, and the interface energy includes what that gained; had the two crystals been their only source, with pure elements left over, the same cells would give 0.72 J/m², or less if those elements reacted in turn", "the calculated gap is 0.2 to 0.4 eV narrower than the measured one"]}, "run_times": ["structure search with the learned potential PET-MAD (250 atoms): 1,432 s on 16 vCPUs (AMD EPYC).", "r²SCAN relaxation in our DFT code (250 atoms): 501 s on 60 vCPUs (AMD EPYC).", "r²SCAN single point in our DFT code (250 atoms): 903 s on 60 vCPUs (AMD EPYC)."]}